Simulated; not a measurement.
{"formula": "Ga2SiSe", "space_group": "I-42d", "property": "point defect", "of": {"defect": "Ga vacancy"}, "method": {"name": "r²SCAN supercell at one k-point, searched from several starting structures in PBEsol, corrected for its size, and set against HSE06's band edges", "program": "VASP 6.6.1, with our DFT code for the band edges and the permittivity, and pydefect 0.10.1 for the correction"}, "notes": ["Charges from +3 to −3 were calculated, in a supercell of 48 atoms whose images lie 10.7 Å apart. There, at one mean-value k-point, away from Γ, VASP relaxed 31 defect structures with PBEsol, and then, with r²SCAN, the best at each charge that the defect held. A relaxation stops, often at its first step in the second functional, once it is predicted to gain under 4 meV more in the first or 8 meV in the second, and that gain is counted. One that runs out of steps may have up to 50 meV left. The size correction (after Kumagai and Oba) uses a static permittivity of 14.1 to 14.6 by axis.", "The remaining notes are on the crystal's structure and ground state.", "The gap in r²SCAN is typically 20 to 30% too narrow, by our tests."], "caution": "Some of these results are doubtful; see the notes after them.", "structure": {"cell": {"a": 5.679, "c": 11.481}, "sites": [["Ga", "8d", 0.2233, 0.25, 0.125], ["Si", "4a", 0, 0, 0], ["Se", "4b", 0, 0, 0.5]], "relaxed_in": "r²SCAN", "starting_structure": "a calculated one from the Alexandria database"}, "values": {"host_band_gap_eV": 1.75, "stable_charges": [1, -1, -2, -3], "transition_levels": [{"charges": "+1/-1", "above_valence_band_eV": 0.37, "below_conduction_band_eV": 1.39}, {"charges": "-1/-2", "above_valence_band_eV": 1.44, "below_conduction_band_eV": 0.31}, {"charges": "-2/-3", "above_valence_band_eV": 1.64, "below_conduction_band_eV": 0.12}], "formation_energy_with_fermi_level_at_valence_band_top_eV": {"+3": 2.61, "+2": 2.29, "+1": 1.99, "-1": 2.72, "-2": 4.16, "-3": 5.8}, "formation_energy_with_fermi_level_in_mid_gap_eV": 1.84, "growth_for_these_energies": {"favours_the_defect": "most", "chemical_potentials_from_elements_at_0_K_eV": {"Ga": 0.0}, "in_equilibrium_with": ["the phases into which the crystal would decompose, in its place", "elemental Ga"]}, "unpaired_electrons": {"+1": 0, "-1": 0, "-2": 1, "-3": 0}, "capture_of_a_carrier": {"charge_before": -2, "captures": "hole", "zero_phonon_line_eV": 1.44, "relaxation_energy_eV": 0.33, "mean_phonon_energy_meV": 17, "huang_rhys_factor": 19.0, "classical_barrier_to_nonradiative_capture_eV": 0.94, "emission_peak_if_radiative_eV": 1.11, "emission_width_at_300_K_eV": 0.31}}, "ground_state": {"method": "r²SCAN", "program": "our DFT code", "energy_above_hull_meV_per_atom": 37, "magnetic_order": "none"}, "notes_on_the_results": {"notes": ["Aligned by the mean electrostatic potential, HSE06's valence-band top lies 0.19 eV below r²SCAN's, and its conduction-band bottom 0.19 eV above r²SCAN's, whose gap is 1.38 eV with the supercell's settings. Unless it is said below, a deep level stays put while those edges move, so its depth changes by that edge's shift.", "The level (+1/−1) takes more than one electron at once (negative U), and there the charge 0 lies 0.33 eV higher by a hydrogen-like estimate.", "At a charge of −3, its 2 nearest Si (at first 2.38 Å away) move about 0.55 Å inwards, and its 2 nearest Se (at first 2.56 Å away) move by under 0.05 Å on average. At a charge of −2, with one unpaired electron and 62% of the atoms' spin on two Si and two Ga, its 2 nearest Si (at first 2.38 Å away) move about 0.55 Å inwards, and its 2 nearest Se (at first 2.56 Å away) move by under 0.05 Å on average. At a charge of −1, its 2 nearest Si (at first 2.38 Å away) move about 0.55 Å inwards, and its 2 nearest Se (at first 2.56 Å away) move by under 0.05 Å on average, and two Si have formed a bond of 2.54 Å. At a charge of +1, one Se atom nearby moves 2.0 Å towards the site, and then has 2 Si at 2.38 Å.", "At a charge of +3 it or the atoms near it can rearrange, but the best such structure that was found misses being stable by 0.62 eV where it comes nearest: one Se atom nearby moves 2.4 Å, into the empty site, and then has 2 Si at 2.36 Å and 1 Se at 2.84 Å.", "These energies put the crystal 37 meV per atom above its competing phases of other formulas, so it is taken as level with them, which narrows the chemical potentials' range or fixes them.", "At a charge of −2 the defect can capture a hole from the valence-band top, which frees 1.44 eV. The atoms then move, by 6.3 amu^½ Å in mass-weighted distance, and give 0.33 eV to phonons, so the emission peaks at 1.11 eV. Of that relaxation, 0.04 eV is the correction for the cell's size, mostly for the ions' polarisation beyond it. The motion and its forces are only those within the cell. By the forces that set off that motion, the phonons' mean energy is 17 meV, and so the Huang–Rhys factor is 19. That makes the band 0.18 eV wide at half its height in the cold, and 0.31 eV at 300 K. The two states' parabolas cross 0.94 eV up, which is the classical barrier to capture without light. Any error in HSE06's gap passes into these energies. Stiff modes rule the phonons' mean energy, so the Huang–Rhys factor is a lower bound. In our tests in GaN, this method's emission peaks were 0.15 to 0.9 eV too low.", "At a charge of −1 or above, the vacancy's holes can bond the anions around it in many ways. So further starting structures brought those anions together, or moved one towards the empty site. The most promising new structures, if any, were also relaxed in r²SCAN, and count where it finds them clearly lower. A still lower one isn't ruled out. That near the conduction-band bottom, and at so high a charge, (−2/−3) may not lie in the gap at all, given the error of the correction for the cell's size.", "These further numbers aren't settled. At a charge of −2 the search for a trapped hole found one that is bound by 1.56 eV, but only 17% of it lies on its leading atom. The distortion that traps the hole costs 0.19 eV, so that its light would peak at 0.00 eV.", "At a charge of +2, where it isn't stable, the last carriers may be the band's own, which only so small a cell holds near the defect. The size correction reaches 1.5 eV, so the energy at a charge of −3 is less sure. The level (−2/−3) lies inside r²SCAN's own conduction band, and would leave the gap if it moved with that edge to HSE06's. The charge −2 is stable by only 0.10 eV, which is within this method's error, so it may not be stable at all. Only the nearest neighbours are listed, so longer bonds may be left out."], "on_the_method": {"known_error": "This sort of defect wasn't checked systematically, but donors' levels deeper than 0.1 eV were 0.4 eV from measured ones on average, and anion vacancies' 0.6 eV; formation energies were 0.5 eV off for Schottky and Frenkel pairs, nearly all in halides, and a like calculation of neutral oxygen vacancies was 0.8 eV off."}}, "run_times": {"this_property": ["Our DFT code, r²SCAN single point (8 atoms, 75 k-points): 6 s on 4 vCPUs (AMD EPYC).", "Our DFT code, HSE06 single point with band energies (8 atoms, 75 k-points, bands at 2 k-points): 37 s on 16 vCPUs (AMD EPYC).", "Our DFT code, r²SCAN single point with band energies (8 atoms, 5×5×5 k-mesh, bands at 4 k-points): 9 s on 4 vCPUs (AMD EPYC).", "Our DFT code, r²SCAN DFPT Γ-point phonons, permittivity and Born charges with their ground state (8 atoms, 147 k-points, further k-points of its own for the field's response): 42 s on 16 vCPUs (AMD EPYC).", "pydefect, finite-size charge corrections, 43 runs: 2 to 4 s each on 4 vCPUs, summing to 1.8 min.", "Its runs, timed or not, include those on the perfect crystal, and any on an element, but not those behind its hull of competing phases."]}}